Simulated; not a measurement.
{"formula": "Al5P3Se3", "space_group": "Pmm2", "property": "refractive index and optical absorption", "method": {"name": "r²SCAN by independent particles, moved to HSE06's gap, without excitons, local fields, phonons or spin–orbit coupling", "program": "dft", "known_error": "In our tests on 54 crystals with direct gaps over 1.2 eV, it missed the refractive index measured below the gap by 3% on average, while Abbe numbers were about a quarter too high, and absorption near the edge was often only half the measured."}, "notes": ["The onsets share the error of HSE06's gap. In our tests on 150 semiconductors to which it gave 1 to 4 eV, HSE06 missed the measured gap by 0.3 eV on average, and was up to about 1 eV too narrow in ionic ones.", "The remaining notes are on the crystal's structure and ground state.", "The gap in r²SCAN is typically 20 to 30% too narrow, by our tests."], "values": {"refractive_index_at_long_wavelengths": 2.52, "electronic_permittivity": 6.37, "refractive_index_at_589_nm": 2.67, "refractive_index_at_589_nm_by_polarisation": {"along a": 2.65, "along b": 2.68, "along c": 2.68}, "birefringence_at_long_wavelengths": 0.028, "birefringence_at_589_nm": 0.033, "abbe_number": null, "onset_of_direct_absorption_at_1_per_μm_eV": 3.43, "onset_above_band_gap_eV": 1.76, "onset_of_direct_absorption_at_10_per_μm_eV": 4.01, "direct_absorption_at_589_nm_per_μm": 0, "efficiency_of_an_ideal_solar_cell_0.5_μm_thick_by_direct_absorption_percent": 1.9}, "structure": {"cell": {"a": 3.866, "b": 11.598, "c": 5.53}, "sites": [["Al", "1a", 0, 0, 0], ["Al", "2g", 0, 0.3379, 0.0051], ["Al", "2h", 0.5, 0.1642, 0.4965], ["P", "1c", 0.5, 0, 0.7499], ["P", "2g", 0, 0.1679, 0.2482], ["Se", "1b", 0, 0.5, 0.2512], ["Se", "2h", 0.5, 0.3387, 0.7344]], "relaxed_in": "r²SCAN", "starting_structure": "a calculated one, made by putting other elements into a structure from the Materials Project or the Crystallography Open Database and relaxing it with the learned potential PET-OMat"}, "ground_state": {"method": "r²SCAN", "program": "dft", "energy_above_hull_meV_per_atom": 5, "magnetic_order": "none"}, "notes_on_the_results": {"notes": ["Every transition is moved up by 0.42 eV, which makes the least direct gap 1.75 eV, as in HSE06. The band gap in HSE06 is 1.67 eV, and without phonons nothing is absorbed between the two.", "The transition across r²SCAN's least direct gap, at Γ, is forbidden or nearly so: its Kane energy 2|p|²/m is under 0.01 eV. The first transition at that point whose mean Kane energy is 1 eV or more lies 1.91 eV higher.", "Direct absorption that is under 1 per μm, but can still matter in a thick piece, begins at the least direct gap of 1.75 eV.", "Some polarisation reaches 1 per μm at 3.01 eV, and at 3.65 eV all of them do, a spread of 0.64 eV. By axis, it is first reached at 3.01 eV along a, 3.45 eV along b and 3.65 eV along c.", "Up to 9 eV, the mean ε₂, smoothed, has a peak of 19 at 5.7 eV.", "The mean index rises by 0.1214 from 656 to 486 nm, for an Abbe number of 13.8, which doesn't count, since the crystal absorbs at or near those wavelengths.", "Sunlight (AM1.5G) offers 23.4 mA/cm² above the band gap of 1.67 eV, of which a film 500 nm thick on a mirror, with no reflection at its front, absorbs 1.6 by direct transitions. With only the radiative loss of a perfect absorber with that gap, a film's efficiency would be 1.9%."]}, "run_times": {"this_property": ["HSE06 single point with band energies (11 atoms, 64 k-points, bands at 2 k-points): 30 s on 16 vCPUs (AMD EPYC).", "r²SCAN single point with independent-particle optics, 2 runs (11 atoms, 72 k-points): 14 s (1 k-point for the optics, 17 empty bands) and 90 s (47 empty bands) on 4 vCPUs (AMD EPYC).", "Together these used 15 vCPU-minutes."]}}